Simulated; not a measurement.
{"formula": "Ni15Cu4Ge", "space_group": "P4/mmm", "property": "electric field gradients and quadrupole couplings", "method": {"name": "r²SCAN", "program": "our DFT code", "known_error": "In our tests on 74 crystals, none a known magnet or with a U, 83 quadrupole couplings lay typically 10% from the measured ones, but small ones can be far off, and in four salts with nearly degenerate d orbitals Fe's Mössbauer splittings were mostly 1.6 to 3 times too large."}, "notes": ["The gradients are for atoms at rest. Vzz is the tensor's principal value of largest size. A coupling is the size of eQVzz/h, for the isotope's tabulated quadrupole moment Q (Stone, IAEA, INDC(NDS)-0833, 2021). A site's number counts its element's sites in the structure's order.", "The gradients are those of the magnetic state, whose order, uneven filling of the orbitals or slight distortion can give a site a gradient or an asymmetry that the structure's symmetry forbids. Where it makes a site's atoms differ, the largest is given. An NQR line leaves out the hyperfine field of that order, which would split it.", "The remaining notes are on the crystal's structure and ground state.", "r²SCAN can give a metal moments that are too large, or that the real one lacks, and can choose the wrong order."], "caution": "Some of these results are doubtful; see the notes after them.", "structure": {"cell": {"a": 3.515, "c": 17.44}, "sites": [["Ni", "1a", 0, 0, 0], ["Ni", "2e", 0, 0.5, 0.5], ["Ni", "2g", 0, 0, 0.201], ["Ni", "2g", 0, 0, 0.4005], ["Ni", "4i", 0, 0.5, 0.1011], ["Ni", "4i", 0, 0.5, 0.3007], ["Cu", "2h", 0.5, 0.5, 0.2015], ["Cu", "2h", 0.5, 0.5, 0.4002], ["Ge", "1c", 0.5, 0.5, 0]], "relaxed_in": "r²SCAN", "starting_structure": "a calculated one from the Alexandria database"}, "values": {"sites": {"Ni1": {"Vzz_1e21_V_per_m2": -3.24, "asymmetry": 0.0, "isotope": "61Ni", "quadrupole_coupling_size_MHz": 12.7, "highest_NQR_line_MHz": 6.34}, "Ni2": {"Vzz_1e21_V_per_m2": 1.56, "asymmetry": 0.12, "isotope": "61Ni", "quadrupole_coupling_size_MHz": 6.1, "highest_NQR_line_MHz": 3.06}, "Ni3": {"Vzz_1e21_V_per_m2": 1.91, "asymmetry": 0.0, "isotope": "61Ni", "quadrupole_coupling_size_MHz": 7.5, "highest_NQR_line_MHz": 3.75}, "Ni4": {"Vzz_1e21_V_per_m2": 1.46, "asymmetry": 0.0, "isotope": "61Ni", "quadrupole_coupling_size_MHz": 5.7, "highest_NQR_line_MHz": 2.85}, "Ni5": {"Vzz_1e21_V_per_m2": -0.99, "asymmetry": 0.2, "isotope": "61Ni", "quadrupole_coupling_size_MHz": 3.89, "highest_NQR_line_MHz": 1.96}, "Ni6": {"Vzz_1e21_V_per_m2": 1.47, "asymmetry": 0.16, "isotope": "61Ni", "quadrupole_coupling_size_MHz": 5.76, "highest_NQR_line_MHz": 2.89}, "Cu1": {"Vzz_1e21_V_per_m2": 0.14, "asymmetry": 0.0, "Vzz_axis": "along c", "isotope": "63Cu", "quadrupole_coupling_size_MHz": 0.73, "highest_NQR_line_MHz": 0.365}, "Cu2": {"Vzz_1e21_V_per_m2": 0.04, "asymmetry": 0.0, "Vzz_axis": "along c", "isotope": "63Cu", "quadrupole_coupling_size_MHz": 0.222, "highest_NQR_line_MHz": 0.111}, "Ge": {"Vzz_1e21_V_per_m2": -0.45, "asymmetry": 0.0, "isotope": "73Ge", "quadrupole_coupling_size_MHz": 2.14, "highest_NQR_line_MHz": 0.357}}}, "ground_state": {"method": "r²SCAN", "program": "our DFT code", "energy_above_hull_meV_per_atom": 51, "magnetic_order": "ferromagnetic", "kind_of_order_is_decided_in_this_method": false}, "notes_on_the_results": {"notes": ["At Cu1, a coarser mesh of k-points changes the gradient by 6%.", "At Cu2, a coarser mesh of k-points changes the gradient by 17%.", "By Löwdin's projections, Cu1's d orbitals hold 9.73 electrons, and dxy + dx²−y² − (dxz + dyz)/2 − dz² is 0.00, with z along the axis of Vzz; Cu2's d orbitals hold 9.73 electrons, and dxy + dx²−y² − (dxz + dyz)/2 − dz² is 0.00, with z along the axis of Vzz. These counts move charge from anions to cations, so they compare only between sites with like neighbours, and to about 0.03 electron. A positive imbalance makes Vzz more positive, but uneven p orbitals, which aren't counted, often outweigh it.", "The gradient at Ni1, Ni2, Ni3, Ni4, Ni5 and Ni6 is less sure than the known error says. In our repeats of gradients over 0.3 × 10²¹ V/m² that passed our other checks, our DFT code's and VASP's sizes differed by over a quarter at 17 of 48 sites of Ni and 12 of 44 of Ir, against 4% of all others.", "At Ni1, Ni2, Ni3, Ni4, Ni5, Ni6 and Ge, a coarser mesh of k-points may change the gradient by up to a quarter, or by 0.04 × 10²¹ V/m² where it is small.", "The remaining notes are on the crystal's structure and ground state.", "The magnetic order is undecided, since the lowest states are too close to rank with confidence."]}, "run_times": {"this_property": ["Our DFT code, r²SCAN single point with electric field gradients, 2 runs (20 atoms, spin-polarised): 2.1 min (392 k-points) and 4.5 min (900 k-points) on 16 vCPUs (Intel Xeon).", "Our DFT code, r²SCAN single point (20 atoms, 968 k-points, spin-polarised): 3.5 min on 16 vCPUs (Intel Xeon).", "Together these used 2.7 vCPU-hours."]}}